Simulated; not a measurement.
{"reaction": "Y(vinyl)3 → YH(vinyl)2 + C2H2", "what": "β-Hydride elimination from vinyl in trivinylyttrium, in the gas", "ligands": {"vinyl": "vinyl"}, "about": "Each species is calculated as one uncharged molecule in vacuum, in its lowest form found, whatever its form in a real solid, liquid or vapour. Molecules are chosen to fill series, and some have never been made.", "series": ["β-Hydride elimination from vinyl in M(vinyl)3, in the gas", "β-Hydride elimination from X in YX3, in the gas"], "method": {"program": "The DFT code, in Gaussian basis sets, with all electrons and scalar relativity (X2C).", "structures": "Shapes, conformers and spins were searched with the learned potential OrbMol-v2. The lowest few of each spin were then relaxed in PBE0-D3(BJ), which also gave the harmonic vibrations. That used x2c-TZVPPall on C and H, and the energies' basis on other atoms.", "energies": "Single points on those structures, each with a search for lower electronic states, in x2c-TZVPPall (quadruple zeta from K on) with added diffuse functions, and with no counterpoise correction. Open shells are unrestricted, and so is a singlet where that lowers it. Each species has the spin that is lowest in ωB97M-V, which is the main method. ωB97M(2) is a double hybrid.", "CCSD(T)": "On restricted Hartree–Fock orbitals, in x2c-TZVPPall, plus MP2's change on going to x2c-QZVPPall with added diffuse functions. Hf to Hg instead have cc-pwCVTZ-PP and cc-pwCVQZ-PP, with core potentials. The valence is correlated, with any shells just under it, and the rest is frozen. It isn't extrapolated to a complete basis.", "thermal_terms": "An ideal gas at 1 bar, of rigid rotors with PBE0-D3(BJ)'s unscaled harmonic vibrations. The entropy of modes under about 100 cm⁻¹ is damped by Grimme's formula. Only one conformer counts, so entropies and free energies of floppy molecules are rough. All the methods share these terms, and the spin–orbit shift.", "charges_and_bond_orders": "Intrinsic charges and spin populations come from the DFT code's own form of intrinsic atomic orbitals, and bond orders are Wiberg–Mayer indices in similar orbitals.", "spin_orbit_coupling": "Its shift is that of self-consistent two-component PBE0, in a triple-zeta basis with spin–orbit core potentials on heavy atoms. A light degenerate radical has its first-order lowering instead, and a free F, Cl or Br atom has its hydride's shift plus that lowering (an atom's from the DFT code's built-in PBE atom)."}, "check_against_measurements": "This kind of step is unchecked, as the check had no such case. On 16 measured enthalpies of reductive elimination (of H2, CH4, SiH4 or a halogen, mostly from groups 13 and 14), ωB97M-V is off by a mean of 11 kJ/mol (3.7%), and passes the marks that were set beforehand.", "check_of_the_search": "Of 139 random reactions that were searched again, with 2.5 times the effort and other random starts, 0 of 263 species and 2 of 32 saddles came out over 4 kJ/mol lower. The largest fall in a barrier was 41 kJ/mol (13%). The reaction enthalpies moved by a mean of 0.1 kJ/mol (0.04%). That leaves out 1 whose repeat hadn't ended.", "products_less_reactants": {"enthalpy_at_298_K_kJ_per_mol": {"ωB97M-V": 193.2, "PBE0-D3(BJ)": 210.0, "r²SCAN-D4": 207.0, "ωB97M(2)": 191.1, "CCSD(T)": 190.2}, "agreement": "The 5 values agree on its sign. They span 20 kJ/mol, or 10% of ωB97M-V's.", "its_parts_kJ_per_mol": {"ωB97M-V electronic energy": 211.2, "spin–orbit shift": 0.0, "PBE0-D3(BJ) zero-point energy": -20.2, "heating to 298 K": 2.3}, "PBE0-D3(BJ)_entropy_at_298_K_J_per_mol_K": 137, "ωB97M-V_Gibbs_energy_at_1_bar_kJ_per_mol": {"298 K": 152, "500 K": 123, "700 K": 92}, "D3(BJ)_dispersion's_part_of_PBE0's_value_kJ_per_mol": 8.4}, "barrier": {"path": "One step, in the reactant's spin, in which a hydrogen moves from the ligand's β carbon to the centre, through a four-membered ring. No other mechanism was searched, and one may be faster.", "search": "It's the lowest found in 48 tries with the learned potential OrbMol-v2, refined in PBE0-D3(BJ). Only the potential's own saddle, which lies close by, was followed downhill to both sides.", "check_against_measurements": "This reaction counts as unchecked, as the check had too few cases like it. A check on 9 measured activation energies (of β-hydride elimination from alkyls of B, Al and Ga, and of the decay of SiH4, Si2H6 and GeH4) missed its marks, as only 5 gave a saddle in PBE0. With ωB97M-V added for such saddles, 9 of the same cases give one, and ωB97M-V is off by a mean of 10 kJ/mol (6.3%), and most on Si2H6, whose saddle lies under its products. Its changes between like molecules are 83% off, and too few are clear for a verdict.", "notes": ["In enthalpy the saddle lies below the separate products, so parting those takes more than this barrier."], "from_the_separate_reactants_to_the_saddle_without_tunnelling": {"enthalpy_at_298_K_kJ_per_mol": {"ωB97M-V": 148.7, "PBE0-D3(BJ)": 155.9, "r²SCAN-D4": 149.9, "ωB97M(2)": 148.2, "CCSD(T)": 147.2}, "agreement": "The 5 values agree on its sign. They span 9 kJ/mol, or 6% of ωB97M-V's.", "its_parts_kJ_per_mol": {"ωB97M-V electronic energy": 166.4, "spin–orbit shift": 0.0, "PBE0-D3(BJ) zero-point energy": -18.1, "heating to 298 K": 0.5}, "PBE0-D3(BJ)_entropy_at_298_K_J_per_mol_K": -3, "ωB97M-V_Gibbs_energy_at_1_bar_kJ_per_mol": {"298 K": 150, "500 K": 150, "700 K": 149}, "D3(BJ)_dispersion's_part_of_PBE0's_value_kJ_per_mol": -0.2}, "saddle_in_PBE0-D3(BJ)": {"imaginary_wavenumber_cm⁻¹": 398, "breaking": [{"bond": "C–H", "length_Å": 2.123, "order": 0.15}, {"bond": "Y–C", "length_Å": 2.593, "order": 0.27}], "forming": [{"bond": "Y–H", "length_Å": 2.011, "order": 0.62}], "moving_hydrogen's_intrinsic_charge_e": -0.34, "centre's_intrinsic_charge_e": 1.1, "atoms_Å": "Y 0.000 0.000 0.000; C -0.686 -0.919 -2.356; C 0.562 -0.478 -2.183; H -1.402 -1.043 -1.507; H -1.160 -1.239 -3.283; H 1.188 -0.427 -3.072; C 0.547 -1.920 1.912; C 1.555 -1.312 1.608; H -0.193 -2.566 2.321; H -1.221 -1.319 0.902; H 2.545 -0.925 1.504; C -1.506 1.990 0.797; C -0.189 2.186 0.704; H -1.972 0.980 0.687; H -2.278 2.727 1.015; H 0.164 3.203 0.861"}}, "rates": {"method": "Transition-state theory for this one path, with no tunnelling or recrossing. It's capped where the step or its reverse would outrun the collisions of hard spheres 5 Å across. It's the forward rate alone, in the high-pressure limit, so a small molecule at a reactor's pressure can be far slower, and a surface far faster. The rates aren't checked against measurements, and an error of 10 kJ/mol changes one 8-fold at 300 °C. The methods share their entropies, whose error can be tenfold too, and isn't in the spread.", "200 °C": {"log10_of_the_rate_per_s": {"ωB97M-V": -4.1, "PBE0-D3(BJ)": -5.9, "r²SCAN-D4": -5.6, "ωB97M(2)": -3.8, "CCSD(T)": -3.7}, "spread_across_methods_in_powers_of_ten": 2.2, "in_ωB97M-V": {"set_by": "the products' parting", "ΔH_kJ_per_mol": 194, "log10_of_the_prefactor_of_exp(−ΔH/RT)_per_s": 17.3}}, "300 °C": {"log10_of_the_rate_per_s": {"ωB97M-V": -0.5, "PBE0-D3(BJ)": -1.8, "r²SCAN-D4": -1.6, "ωB97M(2)": -0.5, "CCSD(T)": -0.4}, "spread_across_methods_in_powers_of_ten": 1.4, "in_ωB97M-V": {"set_by": "the saddle", "ΔH_kJ_per_mol": 150, "log10_of_the_prefactor_of_exp(−ΔH/RT)_per_s": 13.1}}, "400 °C": {"log10_of_the_rate_per_s": {"ωB97M-V": 1.6, "PBE0-D3(BJ)": 1.0, "r²SCAN-D4": 1.3, "ωB97M(2)": 1.6, "CCSD(T)": 1.7}, "spread_across_methods_in_powers_of_ten": 0.7, "in_ωB97M-V": {"set_by": "the saddle", "ΔH_kJ_per_mol": 151, "log10_of_the_prefactor_of_exp(−ΔH/RT)_per_s": 13.2}}}, "species": [{"species": "Y(vinyl)3", "name": "trivinylyttrium", "formula": "C6H9Y", "spin": "singlet", "starts_relaxed": {"by the learned potential": 48, "by DFT, until clearly higher": 2}, "in_PBE0-D3(BJ)": {"bonds_to_the_centre": [{"ligand": "vinyl", "count": 3, "distances_Å": {"Y–C": 2.304}, "bond_order": 0.71, "relaxed_force_constant_N_per_m": 173, "ligand's_intrinsic_charge_e": -0.39}], "angles_degrees": {"C–Y–C": [117, 119, 123]}, "centre's_charge_e": {"intrinsic": 1.18, "Bader": 2.01}, "dipole_moment_D": 0.13, "highest_filled_level_eV": -6.74, "orbital_gap_eV": 5.49, "zero_point_energy_kJ_per_mol": 316.2, "entropy_at_298_K_J_per_mol_K": 429, "strongest_harmonic_infrared_bands_[cm⁻¹,km/mol]": [[507, 110], [517, 78], [903, 63], [927, 78], [2838, 157]], "atoms_Å": "Y 0.000 0.000 0.000; C -1.437 -0.478 -2.150; C -0.203 0.010 -2.295; H -1.946 -0.539 -1.159; H -2.110 -0.839 -2.926; H 0.182 0.056 -3.312; C 0.103 -2.041 1.658; C 1.243 -1.563 1.152; H -0.037 -2.941 2.255; H -0.872 -1.514 1.540; H 2.142 -2.139 1.362; C -0.615 2.489 0.632; C -1.310 1.485 1.170; H 0.081 2.340 -0.226; H -0.650 3.544 0.900; H -1.998 1.743 1.972"}}, {"species": "YH(vinyl)2", "name": "hydridodivinylyttrium", "formula": "C4H7Y", "spin": "singlet", "starts_relaxed": {"by the learned potential": 32, "by DFT, until clearly higher": 3}, "in_PBE0-D3(BJ)": {"bonds_to_the_centre": [{"ligand": "H", "count": 1, "distances_Å": {"Y–H": 1.997}, "bond_order": 0.77, "relaxed_force_constant_N_per_m": 116, "ligand's_intrinsic_charge_e": -0.41}, {"ligand": "vinyl", "count": 2, "distances_Å": {"Y–C": 2.29}, "bond_order": 0.74, "relaxed_force_constant_N_per_m": 182, "ligand's_intrinsic_charge_e": -0.37}], "angles_degrees": {"C–Y–C": [123], "C–Y–H": [116]}, "centre's_charge_e": {"intrinsic": 1.16, "Bader": 2.0}, "dipole_moment_D": 1.69, "highest_filled_level_eV": -6.7, "orbital_gap_eV": 5.15, "zero_point_energy_kJ_per_mol": 224.5, "entropy_at_298_K_J_per_mol_K": 366, "strongest_harmonic_infrared_bands_[cm⁻¹,km/mol]": [[235, 194], [297, 96], [562, 289], [1421, 383], [1454, 75]], "atoms_Å": "Y 0.000 0.000 0.000; H 1.339 1.387 -0.520; C -1.491 0.565 -2.062; C -2.087 0.229 -0.915; H -0.399 0.785 -2.128; H -1.956 0.707 -3.036; H -3.163 0.073 -0.945; C 1.739 -1.906 -0.377; C 0.856 -2.032 0.617; H 1.881 -0.949 -0.934; H 2.437 -2.656 -0.745; H 0.820 -2.993 1.125"}}, {"species": "C2H2", "name": "acetylene", "formula": "C2H2", "smiles": "C#C", "spin": "singlet"}], "run_times": ["search over shapes, conformers and spins, with the learned potential OrbMol-v2, 3 runs (4 to 16 atoms): 14 to 177 s each on 4 vCPUs (AMD EPYC).", "PBE0-D3(BJ) relaxations and vibrations, in the DFT code (16 atoms): 226 s on 8 vCPUs (AMD EPYC).", "single points in four functionals, with PBE0's charges and bond orders, in the DFT code, 2 runs (16 atoms): 114 to 135 s each on 8 vCPUs (AMD EPYC).", "PBE0-D3(BJ) relaxations and vibrations, in the DFT code, 2 runs (4 to 12 atoms): 8 to 501 s each on 4 vCPUs (AMD EPYC).", "single points in four functionals, with PBE0's charges and bond orders, in the DFT code, 2 runs (4 to 12 atoms): 18 to 157 s each on 4 vCPUs (AMD EPYC).", "PBE0 single points without and with spin–orbit coupling, in the DFT code, 4 runs (4 to 16 atoms): 5 to 21 s each on 4 vCPUs (AMD EPYC).", "CCSD(T) in a triple-zeta basis, and MP2 in a quadruple-zeta one, in the DFT code, 3 runs (12 to 16 atoms): 47 to 256 s each on 16 vCPUs (AMD EPYC).", "CCSD(T) in a triple-zeta basis, and MP2 in a quadruple-zeta one, in the DFT code (4 atoms): 8 s on 4 vCPUs (AMD EPYC).", "search for the saddle point, with the learned potential OrbMol-v2 (16 atoms): 475 s on 4 vCPUs (AMD EPYC).", "PBE0-D3(BJ) saddle search and vibrations, in the DFT code (16 atoms): 146 s on 8 vCPUs (AMD EPYC)."]}